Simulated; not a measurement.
{"formula": "Tl2Rh2SnS6", "space_group": "P-31m", "property": "orbital make-up of the electronic states", "method": {"name": "r²SCAN, with Löwdin's projections of the states", "program": "our DFT code", "known_error": "In our tests on 61 crystals, our DFT code and VASP agreed within 0.05 eV on a centre and 1 point on a share nine times in ten, but another choice of orbitals often changes a share by 10 to 60% of itself, and typically moves a centre by 0.1 eV, or by 0.3 for an early metal's d and 0.7 for a metal's p."}, "notes": ["Our DFT code projects the states on free atoms' orbitals, made orthogonal by Löwdin's method, and our own script averages over energy, so counts and shares are approximate.", "A shell's centre is the mean energy of the middle 80% of its filled states, over all its element's atoms, and its marks are the means around their 10% and 90% points. Its count includes its share of the bonds, so a formally empty shell has one too.", "Energies are from the valence-band top, and states are counted down to −12 eV, or −17 for Tl 6s, Tl 6p, Sn 5s, Sn 5p and S 3p. A shell may have gaps between its marks, so its centre is a mean and needn't be a level. Weight in a distant band can pull a mark far out, and the centre too.", "The shares of the highest filled and the lowest empty state are means over any states that are degenerate with them. Those within 0.3 eV can differ, since a flatter band nearby can outweigh that state.", "The rest of the states lies in shells that aren't named, such as most elements' outer s, or in no orbital, as between the atoms. Most metals' empty p shells aren't projected on, so their neighbours' counts and shares take in part of that weight.", "These states are calculated without spin–orbit coupling, which would split Sn 5p and Tl 6p."], "caution": "The crystal's structure or ground state is in some doubt; see the notes after the results.", "structure": {"cell": {"a": 6.298, "c": 7.497}, "sites": [["Tl", "2c", "1/3", "2/3", 0], ["Rh", "2d", "1/3", "2/3", 0.5], ["Sn", "1b", 0, 0, 0.5], ["S", "6k", 0.3536, 0, 0.3308]], "relaxed_in": "r²SCAN", "starting_structure": "a calculated one from the Open Quantum Materials Database"}, "values": {"filled_shells": {"Tl 6s": {"electrons_per_atom": 1.9, "centre_eV": -4.72, "lower_mark_eV": -6.5, "upper_mark_eV": -1.6}, "Tl 6p": {"electrons_per_atom": 0.9, "centre_eV": null, "lower_mark_eV": null, "upper_mark_eV": -0.9}, "Rh 4d": {"electrons_per_atom": 7.8, "centre_eV": -2.37, "lower_mark_eV": -4.8, "upper_mark_eV": -0.6}, "Sn 5s": {"electrons_per_atom": 1.3, "centre_eV": -7.59, "lower_mark_eV": -13.9, "upper_mark_eV": -2.4}, "Sn 5p": {"electrons_per_atom": 1.9, "centre_eV": null, "lower_mark_eV": null, "upper_mark_eV": -1.6}, "S 3p": {"electrons_per_atom": 4.5, "centre_eV": -2.97, "lower_mark_eV": -5.6, "upper_mark_eV": -0.7}}, "shares_within_0.3_eV_of_the_valence_band_top_percent": {"S 3p": 61, "Rh 4d": 25, "Tl 6s": 9, "Tl 6p": 2, "Sn 5p": 1, "the rest": 2}, "shares_within_0.3_eV_of_the_conduction_band_bottom_percent": {"Tl 6p": 50, "Rh 4d": 22, "S 3p": 8, "Sn 5s": 4, "the rest": 15}, "shares_of_the_highest_filled_state_percent": {"S 3p": 82, "Tl 6s": 16, "the rest": 1}, "shares_of_the_lowest_empty_state_percent": {"Tl 6p": 52, "Rh 4d": 24, "S 3p": 4, "Sn 5s": 4, "the rest": 15}}, "ground_state": {"method": "r²SCAN", "program": "our DFT code", "energy_above_hull_meV_per_atom": 0, "magnetic_order": "none"}, "notes_on_the_results": {"notes": ["Part of Tl 6p lies far down, among the s bands, which pull its lower mark down to −13.0 eV, and can pull its centre too, which comes out at −4.92 eV, so neither is given as a value.", "Part of Sn 5p lies far down, among the s bands, which pull its lower mark down to −13.2 eV, and can pull its centre too, which comes out at −6.44 eV, so neither is given as a value.", "The remaining notes are on the crystal's structure and ground state.", "Without spin–orbit coupling, a narrow gap in r²SCAN of a compound of Sb, Te, Hg or Tl can be too wide as well as too narrow."]}, "run_times": {"this_property": ["Our DFT code, r²SCAN single point with density of states (11 atoms, 144 k-points, 800-point k-mesh for the density of states): 26 s on 16 vCPUs (Intel Xeon)."]}}